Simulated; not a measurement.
{"formula": "Sr2Bi2O5", "space_group": "P2_1/c", "property": "lattice thermal conductivity", "of": {"temperature_K": 300}, "method": {"name": "the phonons' Boltzmann equation with three-phonon, four-phonon and isotope scattering, and wave-like tunnelling between branches, on forces from r²SCAN", "program": "The DFT code, phono3py 4.13 and FourPhonon 1.3, with our own scripts for the force constants", "known_error": "In our test of r²SCAN near 300 K on 7 crystals with such strongly damped phonons, it was typically a factor of 1.4 from the measured value, and mostly too low."}, "notes": ["The crystal is taken as perfectly ordered, and any mixing of its elements on one kind of site, as in a solid solution, would usually lower the conductivity, and greatly if their masses differ widely.", "The conductivity is a mean over directions, for the perfect lattice as it is at 0 K, whether or not that survives to this temperature.", "The force constants were fitted to the forces in 78 randomly displaced supercells, with Born charges found by perturbation theory with r²SCAN.", "The strongest bonds set the cubic forces' share, which says little of a loosely held atom.", "The carriers' medians are weighted by the heat that each mode carries, and that of the free path needn't be the product of the other two. These medians follow whichever modes still carry the heat, so more scattering can raise them.", "Branches are counted from the lowest at each wavevector.", "The phonons' mesh has 441 wavevectors, and a listed mode's share of the heat is that of all its equivalent wavevectors together. The modes nearest Γ also stand for the longer waves that the mesh misses, so their shares, and those of the lowest frequencies, depend on the mesh.", "Tunnelling between branches is in the conductivity, and is left out of the shares of the heat and of the medians.", "Wavevectors q are in the reciprocal axes of the conventional cell.", "The vibrations are calculated without spin–orbit coupling, which can shift them with such heavy atoms.", "The remaining notes are on the crystal's structure and ground state.", "With spin–orbit coupling a gap in r²SCAN is usually too narrow, so it needn't be nearer the real one than the gap without."], "caution": "Some of these results are doubtful; see the notes after them.", "values": {"conductivity_W_per_m_K": 1.6, "conductivity_by_axis_W_per_m_K": {"a": 1.5, "b": 1.6, "c": 1.8}, "principal_conductivities_W_per_m_K": [1.1, 1.6, 2.0], "isotopically_pure_conductivity_W_per_m_K": 1.6, "conductivity_in_100_nm_grains_W_per_m_K": 1.3, "conductivity_by_axis_within_one_100_nm_grain_W_per_m_K": {"a": 1.3, "b": 1.3, "c": 1.6}, "frequency_below_which_heat_is_carried_in_100_nm_grains_cm-1": {"50%": 46, "90%": 267}, "percent_of_heat_by_the_lowest_three_branches_in_100_nm_grains": 55, "lattice_thermal_diffusivity_mm2_per_s": 0.76, "isochoric_heat_capacity_MJ_per_m3_K": 2.09, "heat_carriers": {"median_free_path_nm": 12, "median_speed_km_per_s": 1.9, "median_lifetime_ps": 5.7, "percent_of_heat_capacity_that_carries_half_the_heat": 0.79}, "frequency_below_which_heat_is_carried_cm-1": {"50%": 36, "90%": 221}, "percent_of_heat_by_frequency_cm-1": {"0 to 50": 62, "50 to 100": 17, "100 to 150": 8, "150 to 200": 2, "200 to 250": 2, "250 to 300": 2, "300 to 350": 3, "over 350": 4}, "percent_of_heat_by_branch": {"1": 18, "2": 25, "3": 21, "4": 3, "5": 3, "6": 2, "7 to 54": 28}, "modes_that_carry_the_most_heat": [{"branch": 3, "at": "q = (0, 1/7, 0)", "equivalent_wavevectors": 2, "frequency_cm-1": 28, "speed_km_per_s": 4.0, "lifetime_ps": 28, "percent_of_heat": 4.5}, {"branch": 2, "at": "q = (0, 1/7, 0)", "equivalent_wavevectors": 2, "frequency_cm-1": 17, "speed_km_per_s": 2.4, "lifetime_ps": 43, "percent_of_heat": 2.5}, {"branch": 3, "at": "q = (1/7, 0, 0)", "equivalent_wavevectors": 2, "frequency_cm-1": 24, "speed_km_per_s": 3.7, "lifetime_ps": 18, "percent_of_heat": 2.4}, {"branch": 3, "at": "q = (0, 1/7, 1/9)", "equivalent_wavevectors": 4, "frequency_cm-1": 36, "speed_km_per_s": 3.7, "lifetime_ps": 9.8, "percent_of_heat": 2.2}, {"branch": 2, "at": "q = (1/7, 1/7, 0)", "equivalent_wavevectors": 4, "frequency_cm-1": 22, "speed_km_per_s": 2.4, "lifetime_ps": 23, "percent_of_heat": 2.2}, {"branch": 1, "at": "q = (0, 0, 1/9)", "equivalent_wavevectors": 2, "frequency_cm-1": 12, "speed_km_per_s": 2.3, "lifetime_ps": 44, "percent_of_heat": 2.0}, {"branch": 2, "at": "q = (0, 0, 1/9)", "equivalent_wavevectors": 2, "frequency_cm-1": 14, "speed_km_per_s": 2.2, "lifetime_ps": 47, "percent_of_heat": 2.0}, {"branch": 3, "at": "q = (1/7, 1/7, 0)", "equivalent_wavevectors": 4, "frequency_cm-1": 35, "speed_km_per_s": 3.6, "lifetime_ps": 9.2, "percent_of_heat": 2.0}], "heat_capacity_weighted_anharmonic_linewidth_percent_of_frequency": 5.2, "cubic_forces_at_classical_thermal_displacements_percent_of_harmonic": 19, "four_phonon_percent_of_heat_carrying_phonons_scattering": 14, "tunnelling_percent_of_conductivity": 27}, "structure": {"cell": {"a": 7.175, "b": 7.034, "c": 6.306, "beta": 103.94}, "sites": [["Sr", "4e", 0.3773, 0.0754, 0.2117], ["Bi", "4e", 0.1217, 0.6197, 0.2318], ["O", "2a", 0, 0, 0], ["O", "4e", 0.3064, 0.7007, 0.9542], ["O", "4e", 0.3214, 0.097, 0.7995]], "relaxed_in": "r²SCAN", "starting_structure": "a guess, made by putting other elements into another crystal's structure, and relaxing or resizing it with learned potentials"}, "ground_state": {"method": "r²SCAN", "program": "dft", "energy_above_hull_meV_per_atom": 16, "magnetic_order": "none"}, "notes_on_the_results": {"notes": ["The direction of the lowest principal value lies 28° from the normal to b and c.", "The conductivity would be 12% higher without four-phonon scattering, and unchanged in the relaxation-time approximation.", "Our own correction for the longest sound waves, which phono3py's mesh samples poorly, gives 11% of the conductivity.", "The grains' walls are taken to scatter every phonon. The conductivity in grains includes 0.43 W/(m K) of tunnelling, which was calculated again with the walls' scattering added to the modes' widths. The values by axis within one grain include tunnelling.", "Tunnelling isn't calculated again for the mean values without four-phonon scattering and with one isotope of each element, but is held at 0.43 W/(m K).", "By the fitted force constants, the lowest optical mode at Γ is 53 cm⁻¹, moving the atoms mostly along a, with 61% of its kinetic energy on Bi and 31% on Sr; and the lowest mode of the waves that double the cell, at q = (0, 0, 1/2), is 33 cm⁻¹, with 57% of its kinetic energy on Bi and 33% on Sr. Under 40 cm⁻¹ the fit can be off by tens of cm⁻¹, and can hide a weak instability. A mode can be low because its atoms are heavy, so these shares needn't show which atom is held most loosely.", "At 300 K its phonons are strongly damped. Heat then also shifts their frequencies, which is left out, and can change the value by a third or more.", "A separate calculation of its harmonic spectrum, by frozen waves, found no imaginary mode at its own wavevectors.", "The remaining notes are on the crystal's structure and ground state.", "The crystal lies 16 meV per atom above another structure of this formula, one from the Materials Project in space group Pnma.", "Without spin–orbit coupling, a wide gap in r²SCAN of an oxide of Bi is typically within about 10% of the measured edge of absorption."]}, "run_times": {"this_property": ["Drawing of randomly displaced supercells: 2 s on 4 vCPUs (Intel Xeon).", "r²SCAN single point, 70 runs: from 8 s (90 atoms, 2 k-points) to 30 s (90 atoms, 2×2×2 k-mesh) on 16 vCPUs (AMD EPYC), summing to 17 min.", "r²SCAN single point, 12 runs (54 atoms, 4 k-points): 27 to 30 s each on 4 vCPUs (AMD EPYC), summing to 5.7 min.", "r²SCAN DFPT permittivity and Born charges with their ground state (18 atoms, 60 k-points, further k-points of its own for the field's response): 30 s on 16 vCPUs (AMD EPYC).", "phono3py and FourPhonon, phonon Boltzmann transport with three-phonon scattering and randomly sampled four-phonon processes, after a fit of force constants to given forces (18 atoms, 441 three-phonon q-points): 5.9 min on 16 vCPUs (AMD EPYC).", "Together these used 6.7 vCPU-hours."]}}